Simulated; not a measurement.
{"formula": "Sc4PdZnAl2", "space_group": "R-3m", "property": "electric field gradients and quadrupole couplings", "method": {"name": "r²SCAN", "program": "our DFT code", "known_error": "In our tests on 74 crystals, 83 quadrupole couplings of various elements lay typically 10% from the measured ones, and within 25% four times in five, though small ones can be far off."}, "notes": ["The gradients are for atoms at rest. Vzz is the tensor's principal value of largest size. A coupling is the size of eQVzz/h, for the isotope's tabulated quadrupole moment Q (Stone, IAEA, INDC(NDS)-0833, 2021). A site's number counts its element's sites in the structure's order.", "The gradient at Pd is what is left of large parts that cancel. In our repeats of gradients over 0.3 × 10²¹ V/m² that passed our other checks, our DFT code's and VASP's sizes differed by over a quarter at 3 of 36 sites of Pd and 12 of 55 of Pt."], "caution": "Some of these results are doubtful; see the notes after them.", "structure": {"cell": {"a": 4.75, "c": 23.229}, "sites": [["Sc", "6c", 0, 0, 0.1242], ["Sc", "6c", 0, 0, 0.3744], ["Pd", "3a", 0, 0, 0], ["Zn", "3b", 0, 0, 0.5], ["Al", "6c", 0, 0, 0.2491]], "relaxed_in": "r²SCAN", "starting_structure": "a calculated one from the Alexandria database"}, "values": {"sites": {"Sc1": {"Vzz_1e21_V_per_m2": -0.65, "asymmetry": 0.0, "isotope": "45Sc", "quadrupole_coupling_size_MHz": 3.46, "highest_NQR_line_MHz": 0.741}, "Sc2": {"Vzz_1e21_V_per_m2": 0.74, "asymmetry": 0.0, "isotope": "45Sc", "quadrupole_coupling_size_MHz": 3.94, "highest_NQR_line_MHz": 0.844}, "Pd": {"Vzz_1e21_V_per_m2": 1.55, "asymmetry": 0.0, "isotope": "105Pd", "quadrupole_coupling_size_MHz": 24.7, "highest_NQR_line_MHz": 7.41}, "Zn": {"Vzz_1e21_V_per_m2": -0.56, "asymmetry": 0.0, "isotope": "67Zn", "quadrupole_coupling_size_MHz": 1.65, "highest_NQR_line_MHz": 0.494}, "Al": {"Vzz_1e21_V_per_m2": -0.05, "asymmetry": 0.0, "Vzz_axis": "along c (towards a neighbouring Sc)", "isotope": "27Al", "quadrupole_coupling_size_MHz": 0.16, "highest_NQR_line_MHz": 0.048}}}, "ground_state": {"method": "r²SCAN", "program": "our DFT code", "energy_above_hull_meV_per_atom": 35, "magnetic_order": "none"}, "notes_on_the_results": {"notes": ["By Löwdin's projections, Al's p orbital along the axis of Vzz holds 0.99 electrons, and the two across it 0.99 each on average. These counts move charge from anions to cations, so they compare only between sites with like neighbours, and to about 0.03 electron. In our tests an imbalance of under 0.2 electron followed the gradient poorly.", "At Sc1, Sc2, Pd and Zn, a coarser mesh of k-points may change the gradient by up to a quarter, or by 0.04 × 10²¹ V/m² where it is small."]}, "run_times": {"this_property": ["Our DFT code, r²SCAN single point with electric field gradients, 2 runs (8 atoms): 8 s (1,323 k-points) and 13 s (2,916 k-points) on 16 vCPUs (AMD EPYC).", "Our DFT code, r²SCAN single point (8 atoms, 784 k-points): 19 s on 4 vCPUs (AMD EPYC).", "Together these used 6.9 vCPU-minutes."]}}